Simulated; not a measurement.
{"material": "amorphous SiO₂/largely crystalline HfO₂ with an oxide layer of 50% W and 50% Zr, at 10.9×10¹⁴ cations/cm²", "family": "thinner and thicker dipole layers between amorphous silica and largely crystalline hafnia", "design": {"dopant": "Zr", "codopant": "W", "share": 50, "cations": 12}, "added_cations_1e14_per_cm2": {"W": 5.44, "Zr": 5.44}, "method": "Learned potentials made this structure. NEP89 quenched the two films, and PET-MAD relaxed them, and then, with every mass set to 25 u, melted the middle of the stack at 5000 K, held it at 3200 K for 4.5 ps, cooled it to 1400 K in 9 ps and then to 100 K, and relaxed it. r²SCAN at 500 eV (PAW, Γ point, dipole correction) then relaxed it for up to 12 steps, towards 0.12 eV/Å. Atoms tagged 0 stayed where the potentials put them, and those tagged 2 moved as one body. The undoped stacks' and crystalline oxides' values were calculated beforehand in the DFT code, with the same PAW files. A threshold shift is the vacuum step of a blank, which is the same stack with a layer of HfO₂, less this stack's. The blank's layer has as many cations as this one. What HSE06 adds to the blank is taken from a blank with eight. No cell was tested for whether bonds still join the silica to the hafnia.", "check_against_measurements": "At this dose the method failed its check. With La, Al and Y, mean shifts from the blank were 0.37 V off, where predicting no shift gives 0.29, though the three came out in the measured order. From the stack with no layer, which wasn't the check's zero, they were 0.20 V off. The measured values were interpolated or scaled from other doses, and the other elements and quantities are unchecked at this one. No measured shift was compared for W. No measured shift was compared for Zr.", "limits": "There is no silicon channel, gate metal or fixed charge, and the layer was put at the interface by hand. The potentials have no explicit long-range electrostatics. PET-MAD's energies favour large dipoles more than r²SCAN's do, so it probably exaggerates differences between layers. The slab's free faces can set its gap. The melt's height is fixed by an assumed volume for each oxide, which the added thickness mostly repeats.", "note": "This is one small glass. Its step scatters from glass to glass by 0.6 to 1.2 V, depending on the layer, so only the mean of many is a prediction. A state's shares are as the DFT code divides it among the atoms, and another division would give other shares.", "zero_of_the_shifts": "The blank only adds HfO₂ to HfO₂, which should shift nothing, yet its vacuum step lies 0.41 ± 0.05 V from that of the stack with no layer, for an unknown cause. So the zero of these shifts is unsure by about that much, and those from the blank were mostly more negative than the measured ones. This layer's mean shift is negative from the blank and positive from the stack with no layer, so the calculation doesn't show which way it moves a threshold.", "threshold_shift_of_all_cells_V": {"mean": -0.16, "standard_error": 0.068, "cells": 128, "mean_from_the_stack_with_no_layer": 0.25}, "r2SCAN": {"vacuum_step_hafnia_less_silica_eV": -1.567, "slab_gap_eV": 2.872, "highest_filled_state_shares": {"O": 0.94, "Si": 0.0, "Hf": 0.05, "W": 0.0, "Zr": 0.0}, "lowest_empty_state_shares": {"O": 0.37, "Si": 0.0, "Hf": 0.06, "W": 0.55, "Zr": 0.02}, "threshold_shift_V": 0.51, "largest_force_left_eV_per_angstrom": 0.1, "dopants": {"W": {"effective_coordination_number": 4.49, "oxygen_bond_angstrom": 1.835, "share_of_its_oxygens_on_Si": 0.11, "share_of_its_oxygens_on_Hf": 0.37}, "Zr": {"effective_coordination_number": 5.19, "oxygen_bond_angstrom": 2.081, "share_of_its_oxygens_on_Si": 0.24, "share_of_its_oxygens_on_Hf": 0.48}}, "Si_O_Si_bridges": 42, "oxygens_on_one_Si": 12, "O_O_bonds": 0}, "structure_from_the_learned_potentials": {"cell_angstrom": [10.5, 10.5, 32.0], "elements": "O Si O O Si O O O Si O O O Si Si O O Si O O Si Si Si O O O O O O O Si Si O O Si O Si Si O Si O O O O O O O Si O O Si O Si O Si O Si O O O Si O O O Si O O Si Si O O O O O O Hf O O Hf O Hf O Hf O O Hf O O O O O O Hf O O Hf Hf O O Hf O Hf O O O O O O Hf Hf Hf O Hf O Hf Hf O Hf O O O O Hf O O O Hf Hf O O Hf O O O Hf O O Hf O O O Hf O O O W O O W O O O O O Zr O Zr O O O Zr O O Zr O O W O O Zr O O O O O O O O W W O W O Zr O O O", "tags": "111010011110011110000000011011011100110100001000111110100110100100001011222122221211212122112121111122112111112221121122112212211222121112221221111111111111111111111111111111111111111111", "positions_angstrom": [[1.639, 9.849, 11.527], [8.705, 7.577, 12.16], [5.973, 6.176, 9.293], [5.727, 4.44, 7.513], [5.799, 1.9, 11.447], [9.86, 3.636, 6.114], [4.069, 10.345, 7.852], [9.828, 9.505, 10.32], [3.586, 1.12, 13.368], [7.056, 3.926, 9.92], [7.88, 8.05, 10.811], [3.89, 1.062, 5.51], [5.192, 7.603, 6.298], [4.393, 9.862, 15.491], [0.552, 5.306, 10.374], [3.132, 5.878, 9.429], [1.531, 6.267, 9.515], [2.062, 2.992, 5.862], [9.553, 6.292, 6.272], [6.739, 4.906, 8.671], [4.602, 10.347, 6.307], [10.162, 10.208, 6.74], [0.714, 2.523, 8.05], [4.682, 3.587, 5.426], [3.867, 2.398, 7.768], [7.987, 8.238, 13.406], [5.651, 3.356, 12.115], [0.279, 1.008, 5.942], [8.884, 2.236, 9.223], [8.61, 8.748, 9.547], [3.622, 2.554, 6.149], [1.42, 7.759, 10.125], [2.88, 6.957, 12.965], [3.847, 4.68, 15.944], [6.201, 0.14, 6.475], [4.479, 6.776, 9.141], [0.57, 8.766, 11.052], [2.504, 1.586, 12.253], [4.22, 1.172, 8.794], [2.919, 0.892, 9.729], [7.399, 4.626, 5.538], [4.439, 8.884, 5.6], [8.222, 4.952, 7.985], [5.248, 6.187, 5.503], [5.361, 1.564, 9.868], [1.017, 6.368, 7.979], [5.783, 4.693, 5.921], [9.318, 7.638, 8.607], [0.9, 8.663, 20.515], [10.133, 4.998, 11.719], [4.975, 0.952, 12.478], [1.93, 0.847, 10.974], [6.028, 2.688, 17.987], [8.778, 4.847, 6.438], [7.429, 1.738, 11.352], [7.301, 9.563, 6.977], [8.658, 9.953, 6.198], [0.645, 5.135, 12.957], [5.421, 5.842, 12.308], [10.303, 7.266, 7.363], [0.547, 1.514, 10.493], [10.142, 0.188, 8.294], [4.367, 7.405, 7.668], [8.193, 2.912, 10.51], [7.586, 9.566, 8.58], [0.325, 8.695, 6.709], [10.347, 1.604, 9.061], [0.586, 2.57, 6.434], [9.338, 3.608, 11.42], [6.732, 8.081, 6.575], [8.826, 5.967, 12.001], [4.469, 7.795, 10.491], [8.732, 9.487, 24.56], [5.233, 6.764, 24.759], [1.733, 8.238, 26.145], [6.94, 10.246, 22.915], [3.474, 1.843, 26.569], [10.479, 0.402, 25.039], [5.226, 4.235, 24.562], [10.479, 5.651, 25.046], [8.418, 7.713, 21.619], [5.235, 8.238, 26.15], [6.924, 4.99, 22.648], [6.965, 6.201, 14.66], [6.98, 0.4, 25.046], [2.83, 5.976, 15.876], [6.978, 1.84, 26.574], [5.487, 6.64, 19.146], [10.483, 9.534, 26.512], [1.73, 6.764, 24.757], [4.63, 4.853, 20.799], [8.847, 4.208, 22.35], [1.729, 1.514, 24.753], [8.852, 4.664, 17.362], [8.727, 2.987, 26.15], [4.845, 4.302, 18.799], [3.228, 8.325, 21.921], [3.518, 8.246, 19.098], [7.066, 6.467, 20.427], [9.005, 10.296, 20.538], [1.727, 2.986, 26.146], [6.986, 9.534, 26.522], [10.464, 5.535, 22.956], [0.1, 8.25, 22.856], [3.482, 7.094, 26.569], [8.269, 2.308, 16.633], [10.381, 0.302, 22.821], [5.088, 4.004, 22.502], [4.232, 7.117, 17.484], [8.752, 9.461, 22.48], [10.479, 1.839, 26.57], [3.48, 5.651, 25.044], [8.732, 6.764, 24.758], [1.676, 9.551, 22.38], [1.777, 4.511, 22.458], [8.729, 1.517, 24.757], [2.112, 9.635, 19.159], [5.065, 5.203, 16.923], [3.485, 9.536, 26.52], [10.484, 7.092, 26.573], [1.15, 8.533, 17.676], [10.419, 6.97, 21.347], [5.238, 9.485, 24.564], [5.23, 1.513, 24.76], [8.412, 2.415, 21.781], [8.734, 8.238, 26.147], [6.98, 5.65, 25.047], [3.278, 5.678, 18.763], [9.53, 2.32, 19.252], [3.48, 0.4, 25.043], [6.97, 4.282, 26.524], [1.736, 9.485, 24.559], [6.567, 9.506, 20.439], [5.227, 2.988, 26.148], [3.506, 0.219, 22.878], [1.748, 5.989, 21.074], [3.739, 6.744, 20.572], [8.721, 4.237, 24.566], [6.984, 7.09, 26.574], [1.727, 4.235, 24.563], [7.999, 3.26, 18.464], [10.472, 4.282, 26.52], [3.476, 4.285, 26.521], [0.325, 3.269, 21.858], [10.407, 9.095, 16.489], [6.046, 7.628, 16.593], [8.438, 3.864, 14.396], [7.864, 9.542, 19.176], [6.061, 9.859, 15.297], [5.32, 2.123, 21.704], [0.567, 0.053, 15.82], [0.413, 2.695, 15.959], [3.053, 2.921, 22.326], [5.17, 9.366, 22.098], [6.94, 10.47, 17.978], [1.366, 6.327, 14.42], [3.65, 2.622, 19.631], [3.12, 2.09, 14.556], [0.039, 5.248, 15.513], [6.332, 1.389, 16.414], [9.413, 9.744, 17.957], [3.556, 10.147, 14.106], [6.264, 4.201, 13.801], [0.48, 7.927, 15.132], [4.214, 10.451, 20.446], [9.485, 3.803, 15.838], [8.549, 8.434, 15.931], [4.302, 0.72, 16.43], [10.085, 1.617, 20.976], [10.323, 7.974, 12.251], [2.049, 0.712, 18.027], [5.561, 7.399, 21.601], [1.763, 0.668, 20.881], [4.426, 4.534, 14.473], [3.247, 3.472, 16.863], [3.586, 5.406, 22.987], [7.956, 7.743, 19.003], [7.001, 7.941, 15.09], [4.508, 7.292, 12.32], [9.026, 5.46, 20.762], [3.67, 1.585, 21.062], [6.856, 4.544, 19.564], [2.269, 1.772, 16.346], [6.168, 2.531, 14.866], [3.708, 8.634, 16.248], [5.39, 8.136, 13.605]]}, "structure_after_r2SCAN": {"cell_angstrom": [10.5, 10.5, 32.0], "elements": "O Si O O Si O O O Si O O O Si Si O O Si O O Si Si Si O O O O O O O Si Si O O Si O Si Si O Si O O O O O O O Si O O Si O Si O Si O Si O O O Si O O O Si O O Si Si O O O O O O Hf O O Hf O Hf O Hf O O Hf O O O O O O Hf O O Hf Hf O O Hf O Hf O O O O O O Hf Hf Hf O Hf O Hf Hf O Hf O O O O Hf O O O Hf Hf O O Hf O O O Hf O O Hf O O O Hf O O O W O O W O O O O O Zr O Zr O O O Zr O O Zr O O W O O Zr O O O O O O O O W W O W O Zr O O O", "tags": "111010011110011110000000011011011100110100001000111110100110100100001011222122221211212122112121111122112111112221121122112212211222121112221221111111111111111111111111111111111111111111", "positions_angstrom": [[1.632, 9.85, 11.52], [8.679, 7.565, 12.151], [5.974, 6.177, 9.295], [5.727, 4.44, 7.513], [5.784, 1.852, 11.438], [9.86, 3.636, 6.114], [4.069, 10.345, 7.852], [9.823, 9.503, 10.321], [3.559, 1.083, 13.326], [7.036, 3.904, 9.904], [7.872, 8.048, 10.8], [3.89, 1.062, 5.51], [5.192, 7.603, 6.298], [4.284, 9.796, 15.425], [0.531, 5.287, 10.341], [3.129, 5.88, 9.44], [1.524, 6.261, 9.514], [2.062, 2.992, 5.862], [9.553, 6.292, 6.272], [6.739, 4.906, 8.671], [4.602, 10.347, 6.307], [10.162, 10.208, 6.74], [0.714, 2.523, 8.05], [4.682, 3.587, 5.426], [3.867, 2.398, 7.768], [7.92, 8.194, 13.391], [5.577, 3.318, 12.06], [0.279, 1.008, 5.942], [8.869, 2.209, 9.213], [8.608, 8.747, 9.544], [3.622, 2.554, 6.149], [1.402, 7.742, 10.15], [2.79, 6.943, 12.932], [3.722, 4.612, 15.874], [6.201, 0.14, 6.475], [4.479, 6.776, 9.141], [0.556, 8.763, 11.065], [2.528, 1.608, 12.194], [4.22, 1.172, 8.794], [2.904, 0.886, 9.703], [7.399, 4.626, 5.538], [4.439, 8.884, 5.6], [8.222, 4.952, 7.985], [5.248, 6.187, 5.503], [5.37, 1.52, 9.86], [1.017, 6.368, 7.979], [5.783, 4.693, 5.921], [9.318, 7.638, 8.607], [0.701, 8.619, 20.422], [10.104, 4.973, 11.673], [4.969, 0.899, 12.472], [1.925, 0.842, 10.951], [5.859, 2.608, 17.893], [8.778, 4.847, 6.438], [7.414, 1.723, 11.355], [7.301, 9.563, 6.977], [8.658, 9.953, 6.198], [0.62, 5.061, 12.91], [5.292, 5.784, 12.247], [10.303, 7.266, 7.363], [0.54, 1.516, 10.492], [10.142, 0.188, 8.294], [4.367, 7.405, 7.668], [8.166, 2.887, 10.493], [7.586, 9.566, 8.58], [0.325, 8.695, 6.709], [10.347, 1.604, 9.061], [0.586, 2.57, 6.434], [9.312, 3.588, 11.39], [6.732, 8.081, 6.575], [8.815, 5.958, 11.972], [4.453, 7.818, 10.47], [8.509, 9.448, 24.468], [5.009, 6.726, 24.667], [1.51, 8.2, 26.053], [6.724, 10.198, 22.834], [3.251, 1.804, 26.477], [10.256, 0.363, 24.947], [5.002, 4.196, 24.471], [10.256, 5.612, 24.954], [8.2, 7.656, 21.547], [5.012, 8.199, 26.058], [6.706, 4.954, 22.537], [6.855, 6.137, 14.596], [6.757, 0.362, 24.954], [2.701, 5.904, 15.815], [6.755, 1.801, 26.482], [5.314, 6.588, 19.069], [10.259, 9.495, 26.42], [1.507, 6.725, 24.665], [4.442, 4.8, 20.711], [8.64, 4.169, 22.259], [1.506, 1.476, 24.661], [8.744, 4.59, 17.301], [8.503, 2.948, 26.058], [4.656, 4.212, 18.711], [3.01, 8.299, 21.819], [3.35, 8.179, 19.02], [6.852, 6.398, 20.355], [8.824, 10.233, 20.485], [1.504, 2.948, 26.054], [6.762, 9.495, 26.43], [10.248, 5.504, 22.866], [-0.114, 8.201, 22.757], [3.259, 7.056, 26.477], [8.122, 2.251, 16.558], [10.166, 0.256, 22.745], [4.869, 3.957, 22.41], [4.081, 7.056, 17.41], [8.529, 9.405, 22.397], [10.256, 1.801, 26.478], [3.257, 5.612, 24.952], [8.508, 6.726, 24.666], [1.46, 9.506, 22.294], [1.552, 4.477, 22.366], [8.506, 1.479, 24.665], [1.965, 9.585, 19.102], [4.932, 5.141, 16.856], [3.261, 9.498, 26.429], [10.26, 7.053, 26.481], [1.049, 8.472, 17.606], [10.205, 6.934, 21.235], [5.014, 9.446, 24.472], [5.007, 1.475, 24.668], [8.222, 2.351, 21.773], [8.51, 8.199, 26.055], [6.756, 5.611, 24.955], [3.11, 5.616, 18.679], [9.276, 2.223, 19.201], [3.256, 0.362, 24.951], [6.747, 4.244, 26.432], [1.513, 9.447, 24.468], [6.386, 9.46, 20.356], [5.003, 2.95, 26.057], [3.284, 0.186, 22.785], [1.536, 5.946, 20.982], [3.528, 6.683, 20.485], [8.498, 4.198, 24.474], [6.761, 7.052, 26.483], [1.504, 4.197, 24.471], [7.813, 3.213, 18.368], [10.249, 4.244, 26.428], [3.252, 4.247, 26.429], [0.109, 3.262, 21.716], [10.275, 9.022, 16.452], [5.91, 7.563, 16.525], [8.311, 3.798, 14.332], [7.707, 9.458, 19.108], [5.954, 9.794, 15.237], [5.097, 2.061, 21.632], [0.405, -0.01, 15.787], [0.292, 2.641, 15.869], [2.824, 2.886, 22.22], [4.966, 9.32, 21.994], [6.813, 10.378, 17.89], [1.261, 6.286, 14.362], [3.442, 2.573, 19.547], [3.038, 2.026, 14.52], [-0.107, 5.212, 15.424], [6.224, 1.315, 16.327], [9.3, 9.652, 17.953], [3.482, 10.094, 14.024], [6.156, 4.154, 13.759], [0.357, 7.872, 15.095], [3.997, 10.41, 20.335], [9.372, 3.755, 15.766], [8.429, 8.346, 15.921], [4.181, 0.643, 16.369], [9.874, 1.567, 20.92], [10.295, 7.973, 12.261], [1.932, 0.648, 17.958], [5.335, 7.363, 21.521], [1.553, 0.633, 20.805], [4.296, 4.473, 14.402], [3.128, 3.413, 16.813], [3.369, 5.364, 22.891], [7.78, 7.656, 18.937], [6.895, 7.872, 15.047], [4.42, 7.256, 12.278], [8.823, 5.407, 20.666], [3.45, 1.537, 20.98], [6.656, 4.468, 19.484], [2.154, 1.709, 16.286], [6.026, 2.472, 14.794], [3.583, 8.564, 16.154], [5.313, 8.084, 13.557]]}, "run_times": ["melt and quench of 2 cells with the learned potential PET-MAD, 64 runs (186 atoms): 4,592 to 6,851 s each on 4 vCPUs (AMD EPYC).", "r²SCAN relaxation, 128 runs (186 atoms): 148 to 1,033 s each on 16 vCPUs (AMD EPYC, Intel Xeon).", "HSE06 single point, 4 runs (186 atoms): 611 to 1,264 s each on 16 vCPUs (AMD EPYC, Intel Xeon)."]}